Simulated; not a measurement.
{"formula": "Y2TeSe2", "space_group": "Immm", "property": "point defect", "of": {"defect": "Fe on Y's site"}, "method": {"name": "r²SCAN+rVV10 supercell at one k-point, searched from several starting structures in PBEsol, corrected for its size, and set against HSE06's band edges", "program": "VASP 6.6.1, with our DFT code for the band edges and the permittivity, and pydefect 0.10.1 for the correction", "known_error": "Twenty-nine levels of Ti to Cu, nearly all in tetrahedral semiconductors, were 0.2 eV from measured ones on average, but both in gaps of over 3.5 eV were 0.8 too high; formation energies were 0.5 eV off for Schottky and Frenkel pairs, nearly all in halides, and a like calculation of neutral oxygen vacancies was 0.8 eV off."}, "notes": ["Charges from +3 to −3 were calculated, in a supercell of 50 atoms whose images lie 12.0 Å apart. There, at one mean-value k-point, away from Γ, VASP relaxed 42 defect structures with PBEsol, and then, with r²SCAN+rVV10, the best at each charge that the defect held. A relaxation stops, often at its first step in the second functional, once it is predicted to gain under 4 meV more in the first or 8 meV in the second, and that gain is counted. One that runs out of steps may have up to 50 meV left. The size correction (after Kumagai and Oba) uses a static permittivity of 11.9 to 16.4 by axis.", "Where Fe has a partly filled d or f shell, its levels are less sure, since r²SCAN misplaces such a shell.", "The remaining notes are on the crystal's structure and ground state.", "The gap in r²SCAN+rVV10 is typically 20 to 30% too narrow, by our tests.", "With spin–orbit coupling a gap in r²SCAN+rVV10 is usually too narrow, so it needn't be nearer the real one than the gap without."], "caution": "Some of these results are doubtful; see the notes after them.", "values": {"host_band_gap_eV": 2.14, "stable_charges": [1, 0, -1], "transition_levels": [{"charges": "+1/0", "above_valence_band_eV": 0.11, "below_conduction_band_eV": 2.03}, {"charges": "0/-1", "above_valence_band_eV": 0.97, "below_conduction_band_eV": 1.17}], "formation_energy_with_fermi_level_at_valence_band_top_eV": {"+3": 2.29, "+1": 1.63, "0": 1.75, "-1": 2.71, "-2": 4.91, "-3": 7.79}, "formation_energy_with_fermi_level_in_mid_gap_eV": 1.65, "growth_for_these_energies": {"favours_the_defect": "most", "chemical_potentials_from_elements_at_0_K_eV": {"Fe": -0.1, "Y": -4.06}, "in_equilibrium_with": ["the phases into which the crystal would decompose, in its place", "solid Y₂Te₃ from the Materials Project", "solid FeTe₂ from the Materials Project", "solid FeTe from the Materials Project"]}, "unpaired_electrons": {"+1": 4, "0": 5, "-1": 4}, "capture_of_a_carrier": {"charge_before": 0, "captures": "electron", "zero_phonon_line_eV": 1.17, "relaxation_energy_eV": 0.31, "mean_phonon_energy_meV": 19, "huang_rhys_factor": 16.3, "classical_barrier_to_nonradiative_capture_eV": 0.6, "emission_peak_if_radiative_eV": 0.86, "emission_width_at_300_K_eV": 0.3}}, "structure": {"cell": {"a": 4.225, "b": 5.631, "c": 13.301}, "sites": [["Y", "4i", 0, 0, 0.1658], ["Te", "2b", 0, 0.5, 0.5], ["Se", "4j", 0.5, 0, 0.3096]], "relaxed_in": "r²SCAN+rVV10", "starting_structure": "a calculated one, made by putting other elements into a structure from the Materials Project or the Crystallography Open Database and relaxing it with the learned potential PET-OMat"}, "ground_state": {"method": "r²SCAN+rVV10", "program": "our DFT code", "energy_above_hull_meV_per_atom": 14, "magnetic_order": "none"}, "notes_on_the_results": {"notes": ["Aligned by the mean electrostatic potential, HSE06's valence-band top lies 0.25 eV below r²SCAN+rVV10's, and its conduction-band bottom 0.15 eV above r²SCAN+rVV10's, whose gap is 1.74 eV with the supercell's settings. These values leave out spin–orbit coupling, which narrows the ground state's gap by 0.15 eV. Unless it is said below, a deep level stays put while those edges move, so its depth changes by that edge's shift.", "At a charge of −1, with four unpaired electrons and 92% of the atoms' spin on one Fe, it has 4 Se at 2.65 to 2.77 Å and 2 Te at 2.97 Å, where Y had 4 Se at 2.84 Å and 2 Te at 3.05 Å. At a charge of 0, with five unpaired electrons and 83% of the atoms' spin on one Fe, it has 4 Se at 2.62 to 2.78 Å and 2 Te at 2.83 Å, where Y had 4 Se at 2.84 Å and 2 Te at 3.05 Å. At a charge of +1, with four unpaired electrons and 89% of the atoms' spin on one Fe, it has 4 Se at 2.53 to 2.84 Å and 2 Te at 2.70 Å, where Y had 4 Se at 2.84 Å and 2 Te at 3.05 Å.", "These energies put the crystal 14 meV per atom above its competing phases of other formulas, which is within the functional's error, so it is taken as level with them, which narrows the chemical potentials' range or fixes them.", "At a charge of 0 the defect can capture an electron from the conduction-band bottom, which frees 1.17 eV. The atoms then move, by 2.3 amu^½ Å in mass-weighted distance, and give 0.31 eV to phonons, so the emission peaks at 0.86 eV. Of that relaxation, 0.13 eV is the correction for the cell's size, mostly for the ions' polarisation beyond it. The motion and its forces are only those within the cell. By the forces that set off that motion, the phonons' mean energy is 19 meV, and so the Huang–Rhys factor is 16. That makes the band 0.18 eV wide at half its height in the cold, and 0.30 eV at 300 K. The two states' parabolas cross 0.60 eV up, which is the classical barrier to capture without light. Any error in HSE06's gap passes into these energies. Stiff modes rule the phonons' mean energy, so the Huang–Rhys factor is a lower bound. This isn't the light of a transition within Fe's own d or f shells, which wasn't calculated. In our tests in GaN, this method's emission peaks were 0.15 to 0.9 eV too low.", "At a charge of +3, where it isn't stable, the last carriers may be the band's own, which only so small a cell holds near the defect. The level (+1/0) lies inside r²SCAN's own valence band, and would leave the gap if it moved with that edge to HSE06's. The level (+1/0) lies so near the valence-band top that the charge +1 may not be stable. Only the nearest neighbours are listed, so longer bonds may be left out."]}, "run_times": {"this_property": ["Our DFT code, r²SCAN single point, 2 runs (5 atoms): 6 s (64 k-points) and 6 s (240 k-points) on 4 vCPUs.", "Our DFT code, r²SCAN single point with band energies, 2 runs (5 atoms, 64 k-points): 5 s (bands at 9 k-points) and 10 s (bands at 78 k-points) on 4 vCPUs.", "Our DFT code, HSE06 single point with band energies (5 atoms, 72 k-points, bands at 5 k-points): 83 s on 16 vCPUs (Intel Xeon).", "Our DFT code, r²SCAN single point with band energies (5 atoms, 135 k-points, bands at 4 k-points): 10 s on 4 vCPUs (Intel Xeon).", "Our DFT code, r²SCAN DFPT Γ-point phonons, permittivity and Born charges with their ground state (5 atoms, 96 k-points, further k-points of its own for the field's response): 27 s on 16 vCPUs (Intel Xeon).", "pydefect, finite-size charge corrections, 46 runs: 1 to 3 s each on 4 vCPUs, summing to 89 s.", "Its runs, timed or not, include those on the perfect crystal, and any on an element, but not those behind its hull of competing phases."]}}